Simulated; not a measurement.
{"formula": "RbFe3(SeO4)2(OH)6", "space_group": "R-3m", "property": "magnetic ground state among collinear orders", "method": {"name": "r²SCAN+U (U = 2.5 eV on Fe)", "program": "dft", "known_error": "On oxides and halides with a U in our tests, it told rightly whether a magnet has a net moment or is an antiferromagnet in 158 of 184, missed measured ordered moments by 0.3 μB on average, and gave an order to 10 of 11 that really have none. Its competing phases and elements may have used one too. Put on one zero, their energies agreed within 0.13 meV per atom in nine of ten, but about one magnetic run in fifty ended in another state."}, "notes": ["The moments are spins alone, and a site's is that within a sphere whose radius is about 0.4 of its atom's shortest bond.", "A label such as O2 counts that element's sites, in the structure's order.", "In our tests on oxides, the gap in r²SCAN with a U missed measured ones by 0.5 eV on average, and was about as often too wide as too narrow."], "caution": "Some of these results are doubtful; see the notes after them.", "values": {"magnetic_order": "ferrimagnetic", "kind_of_order_is_decided_in_this_method": false, "net_moment_μB_per_formula_unit": 5.0, "magnetisation_T": 0.2, "site_moments_μB": {"Fe": [4.05, -4.02], "O2": [0.06, -0.05], "O3": [0.08, 0.0]}, "list_of_orders": [{"order": "spins opposed in 2/3 of the Fe–Fe pairs at 3.73 Å, 1/3 at 6.36 Å and 1/3 at 6.46 Å", "energy_meV_per_magnetic_atom": -72}, {"order": "spins opposed in 2/3 of the Fe–Fe pairs at 3.73 Å, 1/3 at 6.36 Å and 2/3 at 6.46 Å", "energy_meV_per_magnetic_atom": -72}, {"order": "spins opposed in 2/3 of the Fe–Fe pairs at 3.73 Å, 2/3 at 6.36 Å and 1/3 at 6.46 Å", "energy_meV_per_magnetic_atom": -72}, {"order": "the ground state's order (spins opposed in 2/3 of the Fe–Fe pairs at 3.73 Å, 2/3 at 6.36 Å and 2/3 at 6.46 Å)", "energy_meV_per_magnetic_atom": -72}, {"order": "parallel spins", "energy_meV_per_magnetic_atom": 0}]}, "structure": {"cell": {"a": 7.447, "c": 17.937}, "sites": [["Rb", "3a", 0, 0, 0], ["Fe", "9d", 0.5, 0, 0.5], ["H", "18h", 0.1392, 0.8608, 0.55], ["Se", "6c", 0, 0, 0.3089], ["O", "6c", 0, 0, 0.3998], ["O", "18h", 0.1204, 0.8796, 0.7227], ["O", "18h", 0.1265, 0.8735, 0.1408]], "relaxed_in": "r²SCAN+U (U = 2.5 eV on Fe)", "starting_structure": "a measured one from the Crystallography Open Database"}, "ground_state": {"method": "r²SCAN+U", "program": "dft", "energy_above_hull_meV_per_atom": 0}, "notes_on_the_results": {"notes": ["By their coarse meshes of k-points, the list's energies can be several meV off.", "The magnetic order is undecided, since the lowest states are too close to rank with confidence. One of them has opposed spins and no net moment, and the values are for another. Spins are opposed in 2/3 of the Fe–Fe pairs at 3.72 Å.", "No state is clearly lower than this one, of those found from eight collinear starts. The list's distances and energies, per Fe, are from rougher runs with fewer k-points, on the structure relaxed from parallel spins. With the two compared states relaxed and with the full k-points, this state lies 73 meV per Fe below parallel spins. The gap depends on the order: in r²SCAN+U and on the same k-points, another state, with opposed spins and no net moment, has a gap that is 0.34 eV wider. The list leaves out further states, from −38 up.", "By our own fit to the orders' energies, the Fe–Fe pairs at 3.73 Å favour opposed spins, yet this order has 1/3 of them parallel. So a non-collinear order, which this search leaves out, is likely to be lower.", "In its magnetic order, a distortion shifts atoms by up to 0.01 Å, which is averaged out in the structure that is given."]}}